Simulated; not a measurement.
{"material": "amorphous SiO₂/largely crystalline HfO₂ with an oxide layer of 50% Ag and 50% Lu, at 10.9×10¹⁴ cations/cm²", "family": "thinner and thicker dipole layers between amorphous silica and largely crystalline hafnia", "design": {"dopant": "Lu", "codopant": "Ag", "share": 50, "cations": 12}, "added_cations_1e14_per_cm2": {"Ag": 5.44, "Lu": 5.44}, "method": "Learned potentials made this structure. NEP89 quenched the two films, and PET-MAD relaxed them, and then, with every mass set to 25 u, melted the middle of the stack at 5000 K, held it at 3200 K for 4.5 ps, cooled it to 1400 K in 9 ps and then to 100 K, and relaxed it. r²SCAN at 500 eV (PAW, Γ point, dipole correction) then relaxed it for up to 12 steps, towards 0.12 eV/Å. Atoms tagged 0 stayed where the potentials put them, and those tagged 2 moved as one body. The undoped stacks' and crystalline oxides' values were calculated beforehand in the DFT code, with the same PAW files. A threshold shift is the vacuum step of a blank, which is the same stack with a layer of HfO₂, less this stack's. The blank's layer has as many cations as this one. What HSE06 adds to the blank is taken from a blank with eight. No cell was tested for whether bonds still join the silica to the hafnia.", "check_against_measurements": "At this dose the method failed its check. With La, Al and Y, mean shifts from the blank were 0.37 V off, where predicting no shift gives 0.29, though the three came out in the measured order. From the stack with no layer, which wasn't the check's zero, they were 0.20 V off. The measured values were interpolated or scaled from other doses, and the other elements and quantities are unchecked at this one. No measured shift was compared for Ag. No measured shift was compared for Lu.", "limits": "There is no silicon channel, gate metal or fixed charge, and the layer was put at the interface by hand. The potentials have no explicit long-range electrostatics. PET-MAD's energies favour large dipoles more than r²SCAN's do, so it probably exaggerates differences between layers. The slab's free faces can set its gap. The melt's height is fixed by an assumed volume for each oxide, which the added thickness mostly repeats.", "note": "This is one small glass. Its step scatters from glass to glass by 0.6 to 1.2 V, depending on the layer, so only the mean of many is a prediction. A state's shares are as the DFT code divides it among the atoms, and another division would give other shares.", "zero_of_the_shifts": "The blank only adds HfO₂ to HfO₂, which should shift nothing, yet its vacuum step lies 0.41 ± 0.05 V from that of the stack with no layer, for an unknown cause. So the zero of these shifts is unsure by about that much, and those from the blank were mostly more negative than the measured ones.", "threshold_shift_of_all_cells_V": {"mean": -1.001, "standard_error": 0.092, "cells": 122, "mean_from_the_stack_with_no_layer": -0.573}, "r2SCAN": {"vacuum_step_hafnia_less_silica_eV": -0.814, "slab_gap_eV": 2.223, "highest_filled_state_shares": {"Si": 0.01, "O": 0.58, "Hf": 0.0, "Lu": 0.05, "Ag": 0.36}, "lowest_empty_state_shares": {"Si": 0.07, "O": 0.44, "Hf": 0.01, "Lu": 0.03, "Ag": 0.45}, "threshold_shift_V": -1.038, "largest_force_left_eV_per_angstrom": 0.088, "dopants": {"Ag": {"effective_coordination_number": 3.38, "oxygen_bond_angstrom": 2.357, "share_of_its_oxygens_on_Si": 0.65, "share_of_its_oxygens_on_Hf": 0.35}, "Lu": {"effective_coordination_number": 4.87, "oxygen_bond_angstrom": 2.192, "share_of_its_oxygens_on_Si": 0.62, "share_of_its_oxygens_on_Hf": 0.38}}, "Si_O_Si_bridges": 38, "oxygens_on_one_Si": 20, "O_O_bonds": 0}, "structure_from_the_learned_potentials": {"cell_angstrom": [10.5, 10.5, 30.0], "elements": "Si O O O O O O Si O Si O O Si O Si Si O O O O O O O Si O Si Si Si O Si O O Si O Si O O O Si Si O O O O O O Si Si O O O O O O Si Si O O O O O Si Si O O O O Si O Si O Si Hf O O Hf O O Hf Hf Hf O O Hf O O Hf O O O O O O Hf Hf O O Hf O O O O O O O O Hf O O Hf O O Hf Hf O O Hf O O O O O O Hf O Hf O O O Hf O O O Hf Hf Hf Hf O O O O O Hf Hf O Lu O O Lu Lu O O O O Lu Ag O Ag Ag Ag O Ag O O Ag Lu O Lu", "tags": "111010101010111010011001010101100011111010010110000111001101001101000001211112221112221121212212111211121112221221221211222121111212212121212222111111111111111111111111", "positions_angstrom": [[5.0, 4.301, 13.608], [6.857, 8.966, 9.919], [8.446, 9.094, 14.544], [4.388, 4.452, 6.162], [6.259, 0.62, 16.181], [7.135, 4.186, 6.095], [10.066, 5.479, 15.095], [8.097, 5.47, 6.47], [3.972, 3.146, 14.133], [2.338, 1.19, 5.906], [6.195, 1.474, 9.866], [5.652, 2.505, 7.539], [5.853, 7.717, 9.69], [6.811, 6.413, 10.086], [8.412, 9.331, 10.355], [0.326, 8.301, 8.531], [10.213, 10.374, 13.149], [5.387, 7.601, 8.139], [7.51, 8.94, 7.073], [2.274, 1.106, 14.271], [1.356, 5.715, 13.038], [2.685, 3.723, 7.874], [7.8, 0.941, 7.663], [0.377, 4.733, 13.892], [9.202, 10.196, 5.517], [2.486, 2.594, 13.813], [0.176, 9.542, 5.849], [2.417, 7.948, 15.726], [9.549, 5.746, 5.769], [2.264, 1.653, 10.968], [9.706, 4.252, 12.871], [5.148, 8.707, 5.877], [6.307, 1.23, 8.311], [0.181, 9.492, 7.463], [2.756, 7.491, 10.477], [4.058, 5.391, 12.743], [9.492, 8.456, 9.449], [4.378, 7.828, 10.379], [7.35, 5.099, 9.26], [5.132, 10.328, 6.134], [8.545, 8.704, 11.875], [1.743, 5.409, 5.934], [5.978, 4.854, 8.376], [2.46, 5.935, 10.257], [0.517, 6.892, 7.741], [3.398, 2.012, 9.78], [2.826, 6.406, 13.159], [0.481, 6.482, 6.167], [0.49, 7.967, 5.381], [2.345, 2.781, 5.448], [3.814, 0.568, 5.588], [8.637, 0.417, 10.482], [1.673, 8.349, 9.547], [9.466, 10.464, 17.066], [2.765, 4.144, 6.304], [6.256, 7.944, 6.809], [7.81, 3.891, 10.211], [4.584, 0.33, 20.717], [8.501, 5.274, 8.045], [2.285, 2.766, 12.152], [6.557, 0.323, 5.471], [7.849, 10.387, 6.402], [10.018, 0.076, 18.54], [2.166, 0.181, 11.481], [1.267, 0.123, 5.276], [1.096, 2.222, 9.786], [5.297, 0.058, 7.759], [2.272, 2.344, 8.619], [1.971, 1.234, 7.49], [5.749, 4.013, 6.985], [7.004, 6.656, 6.19], [8.689, 9.775, 13.077], [9.96, 2.178, 24.288], [4.734, 7.483, 20.597], [4.193, 2.557, 19.924], [0.654, 5.624, 20.583], [3.062, 6.797, 14.698], [3.562, 3.926, 24.715], [2.12, 7.425, 23.193], [4.711, 5.675, 24.281], [3.169, 3.863, 18.884], [0.991, 8.343, 14.998], [6.678, 8.987, 18.764], [9.958, 5.677, 24.297], [5.96, 5.676, 22.696], [6.002, 0.425, 24.662], [0.574, 2.397, 20.548], [1.923, 3.958, 21.082], [8.811, 7.428, 24.724], [4.386, 3.933, 17.302], [8.814, 0.434, 24.723], [9.922, 7.227, 20.462], [8.812, 3.926, 24.718], [4.709, 9.172, 24.287], [0.604, 8.992, 20.599], [0.71, 9.17, 22.712], [6.801, 3.921, 21.032], [5.66, 2.272, 17.172], [2.199, 7.395, 17.222], [0.753, 3.928, 24.661], [3.762, 9.188, 18.913], [1.095, 10.017, 18.812], [9.804, 1.49, 19.304], [3.238, 9.174, 22.899], [7.594, 6.373, 15.864], [1.663, 0.43, 21.062], [3.413, 7.16, 18.925], [8.49, 2.178, 22.899], [0.754, 0.427, 24.661], [7.376, 7.427, 23.19], [9.964, 4.08, 20.205], [3.562, 7.425, 24.714], [9.961, 9.176, 24.299], [6.028, 5.801, 20.561], [8.489, 9.179, 22.912], [3.234, 5.676, 22.898], [8.273, 7.735, 19.155], [0.717, 2.176, 22.706], [7.061, 6.001, 18.794], [7.103, 0.358, 21.127], [0.708, 5.68, 22.71], [3.241, 2.174, 22.905], [6.003, 3.932, 24.662], [6.015, 2.003, 20.614], [3.563, 0.423, 24.718], [5.755, 9.215, 20.551], [1.823, 2.292, 18.962], [9.479, 7.394, 17.683], [1.837, 5.502, 18.923], [7.376, 0.428, 23.195], [1.956, 7.487, 20.821], [8.488, 5.678, 22.908], [6.002, 7.422, 24.657], [6.067, 5.643, 16.849], [7.373, 3.928, 23.19], [3.087, 0.607, 19.36], [4.709, 2.175, 24.294], [4.842, 7.155, 17.452], [5.963, 2.182, 22.711], [7.239, 7.475, 21.05], [0.752, 7.428, 24.671], [5.963, 9.171, 22.705], [2.124, 3.925, 23.189], [2.126, 0.424, 23.191], [8.735, 2.546, 14.96], [7.924, 4.388, 14.68], [4.116, 0.975, 17.675], [7.046, 3.788, 16.72], [7.238, 2.01, 11.519], [9.439, 7.579, 15.65], [6.268, 3.61, 12.846], [2.608, 7.752, 12.177], [9.341, 9.517, 19.64], [1.357, 3.577, 14.48], [8.23, 0.649, 15.49], [0.53, 4.877, 10.798], [7.652, 0.539, 13.105], [4.207, 4.545, 10.127], [0.476, 5.492, 17.183], [8.56, 3.68, 18.467], [6.707, 2.007, 18.762], [9.946, 2.051, 12.933], [3.439, 9.191, 15.597], [4.335, 5.343, 19.588], [9.492, 2.641, 9.711], [4.959, 9.508, 17.054], [5.653, 5.051, 14.868], [1.727, 9.827, 13.427]]}, "structure_after_r2SCAN": {"cell_angstrom": [10.5, 10.5, 30.0], "elements": "Si O O O O O O Si O Si O O Si O Si Si O O O O O O O Si O Si Si Si O Si O O Si O Si O O O Si Si O O O O O O Si Si O O O O O O Si Si O O O O O Si Si O O O O Si O Si O Si Hf O O Hf O O Hf Hf Hf O O Hf O O Hf O O O O O O Hf Hf O O Hf O O O O O O O O Hf O O Hf O O Hf Hf O O Hf O O O O O O Hf O Hf O O O Hf O O O Hf Hf Hf Hf O O O O O Hf Hf O Lu O O Lu Lu O O O O Lu Ag O Ag Ag Ag O Ag O O Ag Lu O Lu", "tags": "111010101010111010011001010101100011111010010110000111001101001101000001211112221112221121212212111211121112221221221211222121111212212121212222111111111111111111111111", "positions_angstrom": [[4.837, 4.376, 13.472], [6.842, 8.984, 9.877], [8.345, 9.214, 14.416], [4.388, 4.452, 6.162], [6.018, 0.762, 15.856], [7.135, 4.186, 6.095], [9.824, 5.534, 14.788], [8.097, 5.47, 6.47], [3.897, 3.209, 14.136], [2.338, 1.19, 5.906], [6.187, 1.475, 9.86], [5.652, 2.505, 7.539], [5.848, 7.728, 9.685], [6.809, 6.426, 10.078], [8.407, 9.321, 10.289], [0.326, 8.301, 8.531], [10.201, 10.412, 13.0], [5.387, 7.601, 8.139], [7.51, 8.94, 7.073], [2.109, 1.244, 14.269], [1.176, 5.821, 12.824], [2.685, 3.723, 7.874], [7.8, 0.941, 7.663], [0.227, 4.791, 13.648], [9.202, 10.196, 5.517], [2.39, 2.705, 13.774], [0.176, 9.542, 5.849], [2.237, 7.96, 15.504], [9.549, 5.746, 5.769], [2.302, 1.706, 10.954], [9.681, 4.217, 12.549], [5.148, 8.707, 5.877], [6.307, 1.23, 8.311], [0.181, 9.492, 7.463], [2.742, 7.523, 10.414], [3.854, 5.373, 12.58], [9.469, 8.401, 9.411], [4.374, 7.837, 10.365], [7.348, 5.112, 9.256], [5.132, 10.328, 6.134], [8.519, 8.698, 11.809], [1.743, 5.409, 5.934], [5.978, 4.854, 8.376], [2.421, 5.982, 10.137], [0.517, 6.892, 7.741], [3.424, 2.043, 9.756], [2.665, 6.426, 13.027], [0.481, 6.482, 6.167], [0.49, 7.967, 5.381], [2.345, 2.781, 5.448], [3.814, 0.568, 5.588], [8.668, 0.395, 10.378], [1.677, 8.417, 9.505], [9.291, 10.636, 16.79], [2.765, 4.144, 6.304], [6.256, 7.944, 6.809], [7.805, 3.906, 10.197], [4.381, 0.51, 20.437], [8.501, 5.274, 8.045], [2.309, 2.842, 12.109], [6.557, 0.323, 5.471], [7.849, 10.387, 6.402], [9.83, 0.255, 18.259], [2.25, 0.238, 11.475], [1.267, 0.123, 5.276], [1.114, 2.243, 9.788], [5.297, 0.058, 7.759], [2.272, 2.344, 8.619], [1.971, 1.234, 7.49], [5.749, 4.013, 6.985], [7.004, 6.656, 6.19], [8.678, 9.833, 12.946], [9.748, 2.355, 23.975], [4.552, 7.644, 20.316], [3.979, 2.707, 19.604], [0.447, 5.799, 20.274], [2.878, 6.722, 14.595], [3.35, 4.104, 24.402], [1.908, 7.603, 22.88], [4.498, 5.852, 23.968], [2.962, 4.031, 18.575], [0.83, 8.325, 14.75], [6.487, 9.149, 18.442], [9.746, 5.854, 23.984], [5.748, 5.853, 22.383], [5.79, 0.602, 24.35], [0.382, 2.568, 20.241], [1.718, 4.132, 20.776], [8.598, 7.606, 24.411], [4.186, 4.096, 17.014], [8.602, 0.611, 24.41], [9.721, 7.406, 20.198], [8.599, 4.103, 24.406], [4.497, 9.35, 23.974], [0.405, 9.164, 20.296], [0.498, 9.348, 22.399], [6.605, 4.085, 20.716], [5.417, 2.411, 16.844], [1.998, 7.593, 17.036], [0.541, 4.106, 24.348], [3.606, 9.361, 18.651], [0.902, 10.197, 18.524], [9.589, 1.659, 19.033], [3.026, 9.351, 22.586], [7.424, 6.523, 15.65], [1.466, 0.614, 20.758], [3.22, 7.32, 18.676], [8.277, 2.356, 22.586], [0.542, 0.604, 24.348], [7.163, 7.605, 22.877], [9.772, 4.26, 19.867], [3.35, 7.602, 24.401], [9.749, 9.354, 23.986], [5.832, 5.965, 20.262], [8.276, 9.357, 22.599], [3.022, 5.853, 22.585], [8.084, 7.903, 18.879], [0.504, 2.353, 22.393], [6.875, 6.169, 18.512], [6.902, 0.53, 20.808], [0.496, 5.857, 22.397], [3.028, 2.352, 22.592], [5.791, 4.109, 24.349], [5.807, 2.172, 20.299], [3.35, 0.601, 24.405], [5.548, 9.395, 20.231], [1.614, 2.466, 18.649], [9.341, 7.484, 17.459], [1.644, 5.659, 18.629], [7.164, 0.606, 22.882], [1.76, 7.662, 20.506], [8.275, 5.856, 22.596], [5.79, 7.599, 24.344], [5.883, 5.817, 16.61], [7.161, 4.106, 22.877], [2.896, 0.782, 19.064], [4.497, 2.353, 23.981], [4.647, 7.336, 17.167], [5.751, 2.359, 22.398], [7.047, 7.653, 20.74], [0.54, 7.605, 24.358], [5.751, 9.349, 22.392], [1.912, 4.102, 22.876], [1.913, 0.602, 22.878], [8.558, 2.673, 14.669], [7.738, 4.514, 14.466], [3.882, 1.113, 17.344], [6.837, 3.922, 16.443], [7.193, 2.127, 11.487], [9.299, 7.637, 15.415], [6.102, 3.68, 12.711], [2.563, 7.795, 12.09], [9.15, 9.681, 19.34], [1.265, 3.746, 14.351], [8.02, 0.789, 15.241], [0.434, 4.943, 10.562], [7.624, 0.589, 12.943], [4.183, 4.601, 10.08], [0.05, 5.468, 17.05], [8.371, 3.795, 18.135], [6.458, 2.127, 18.435], [9.977, 2.058, 12.733], [3.234, 9.221, 15.219], [4.148, 5.495, 19.295], [9.439, 2.482, 9.681], [4.75, 9.646, 16.754], [5.5, 5.251, 14.626], [1.748, 9.908, 13.399]]}, "run_times": ["melt and quench of 2 cells with the learned potential PET-MAD, 64 runs (168 atoms): 2,308 to 5,326 s each on 4 vCPUs (AMD EPYC, Intel Xeon).", "r²SCAN relaxation, 125 runs (168 atoms): 147 to 1,434 s each on 16 vCPUs (AMD EPYC, Intel Xeon).", "HSE06 single point, 4 runs (168 atoms): 546 to 1,213 s each on 16 vCPUs (AMD EPYC, Intel Xeon)."]}